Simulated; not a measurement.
{"formula": "Ca10Pt7Ge3", "space_group": "P6_3/mcm", "property": "Bader charges", "method": {"name": "r²SCAN, with Bader's analysis of the density", "program": "our DFT code", "known_error": "In our tests on over 100 crystals, our DFT code's and VASP's mean charges of an element differed by 0.01 e in the median, and by about 0.3 e at most, in perchlorates, where our DFT code's match a calculation with all the electrons."}, "notes": ["Sites are numbered by element in the order of the structure's list, and are given only where an element's atoms differ by 0.05 e or more.", "A Bader charge is not an oxidation state: in a salt it's usually smaller, and in an alloy it also counts how the atoms share the space.", "Our own script averages the atoms' charges, and gives any maximum of the density on a bond between two like atoms of a non-metal or metalloid to those atoms.", "Electrons between the atoms, as in an electride, count as an atom's unless the density has a maximum there.", "The values leave out spin–orbit coupling."], "caution": "The crystal's structure or ground state is in some doubt; see the notes after the results.", "values": {"mean_charges_e": {"Ca": 1.36, "Pt": -1.69, "Ge": -0.51}, "charges_of_unlike_sites_e": {"Ca1": 1.4, "Ca2": 1.32, "Ca3": 1.35, "Pt1": -1.58, "Pt2": -1.71}, "mean_basin_volumes_Å3": {"Ca": 14.8, "Pt": 34.5, "Ge": 24.6}, "electrons_outside_the_atoms_per_formula_unit": 0.2}, "structure": {"cell": {"a": 8.792, "c": 13.955}, "sites": [["Ca", "4c", "1/3", "2/3", 0.25], ["Ca", "4d", "1/3", "2/3", 0], ["Ca", "12k", 0.2561, 0, 0.1085], ["Pt", "2a", 0, 0, 0.25], ["Pt", "12k", 0.4151, 0, 0.5906], ["Ge", "6g", 0.7065, 0, 0.25]], "relaxed_in": "r²SCAN", "starting_structure": "a measured one from the Crystallography Open Database"}, "ground_state": {"method": "r²SCAN", "program": "our DFT code", "energy_above_hull_meV_per_atom": 0, "magnetic_order": "none"}, "notes_on_the_results": {"notes": ["The density has maxima away from the nuclei, whose 0.20 electrons per formula unit belong to no atom.", "The remaining notes are on the crystal's structure and ground state.", "The ground state's bands, in r²SCAN, touch or overlap only slightly, and that functional can close a real gap.", "Spin–orbit coupling takes the ground state's density of states at the Fermi level from 0.18 to 0.22 per eV per atom."]}, "run_times": {"this_property": ["Our DFT code, r²SCAN single point with Bader charges (40 atoms, 144 k-points): 75 s on 16 vCPUs (AMD EPYC)."]}}